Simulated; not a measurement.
{"title": "Infrared bands before and after a step. Dissociative adsorption, on bare α-Al₂O₃(0001): MoCl₅ dissociates at its bond to Cl", "sort": "dissociative adsorption", "process": "Steps of this sort occur in chemical vapour and atomic layer deposition. These molecules and this surface are one of many combinations that were calculated for comparison, and need not be a working process.", "equation": "MoCl₅ → MoCl₄* + Cl*", "notation": "A star marks what is bound to the surface.", "surface": "bare α-Al₂O₃(0001)", "molecules": ["MoCl₅, molybdenum pentachloride"], "series": [{"series": "on several surfaces: MoCl₅ dissociates at its bond to Cl", "what_changes": "the surface", "here": "bare α-Al₂O₃(0001)"}, {"series": "on bare α-Al₂O₃(0001): MCl₅ dissociates at its bond to Cl", "what_changes": "the central atom M", "here": "Mo"}, {"series": "on bare α-Al₂O₃(0001): a precursor of Mo dissociates at its bond to Cl", "what_changes": "the rest of the precursor", "here": "MoCl₅"}], "method": {"structures": "The slab was cut from the bulk crystal, with 4 Al–O₃–Al layers, of which the lowest is held. Its back is bare and relaxed. The cell has r²SCAN+rVV10's own lattice constants. A learned potential (or in a few steps a rule) proposed the step's product, and r²SCAN+rVV10 in our DFT code relaxed it and the surface before the step. Lower forms may exist. The periodic cell is 12.58 by 12.58 Å at 120°, with about 10 Å of vacuum along z. For this record each method relaxed all but the 35 held atoms again, in that same cell, by our quasi-Newton optimiser on VASP's forces, to 0.015 eV/Å unless a doubt says otherwise.", "dft": "Plane-wave PAW DFT in VASP 6.6.1, with a cutoff of 520 eV, the Γ point alone, Gaussian smearing of 0.01 eV, a dipole correction, and no spin unless a note says so. A value is r²SCAN+rVV10's unless it names another method.", "vibrations": "Each method's force constants are from central differences of its forces, at ±0.03 Å, or ±0.015 Å for an H on C, N, O, F or another H. Only the atoms whose positions are listed move: the added and the reacting groups, some other groups whose bond to H the step stretches, shortens or turns, and some of the atoms that hold them. The others are held in place, and atoms that a translation of the slab relates share their constants.", "bands": "A band gathers nearby modes with one assignment, and gives their summed intensity and their mean wavenumber, weighted by the intensities of r²SCAN+rVV10's modes. Another method's modes, and those with every moving H replaced by D, are matched by overlap, and left out where that is poor. Modes under 300 cm⁻¹ aren't given, nor the slab's own, nor most that are dark because like groups move out of phase. A band's coupling is the kinetic energy that the held neighbours would have as free masses, as a share of its own. It's stated from 4%, where the band is less sure, and the band is left out from 8%, or from 30% for a ligand's own motion. Some that are given still lie among the slab's own phonons, and would mix with them.", "assignments": "Our code makes the assignments, by each bond's share of the potential energy and the bends' kinetic energies. Shares are rough for bends, and for bonds in a ring or a bridge, so a name with a share under half is unsure too. “On” lists a group's bonded neighbours, and a dash says nothing of a bond's order. Symmetric and antisymmetric compare a bridge's bonds to like atoms, and otherwise the like bonds of the atom that is named first. A skeletal bend changes the directions of the named atom's bonds to heavy atoms. Its share is scaled down above 1100 cm⁻¹, where such motion is mostly recoil. A force constant is the Cartesian one between the bond's two atoms, along the bond, and not a valence one.", "intensities": "An intensity is the usual double-harmonic one, per mole of cells, for only the named directions of the field. The normal one is from the slope of the whole cell's dipole, so it includes the slab's screening, and is that for a field in the vacuum. No in-plane one is given for a structure with spin, a gap under 0.5 eV or Born charges that failed our checks, where a band that looks weak may be strong for a field along the surface."}, "known_errors": ["Against 27 measured bands of groups on oxides and nitrides, mostly as powders or films, r²SCAN+rVV10's wavenumbers (with anharmonicity for stretches of H, and otherwise harmonic) are a median 1.5% off, or 27 cm⁻¹, with 11 too high. 25 are within 6%, and the worst is 9% off. Of 24 differences of 20 cm⁻¹ or more between like bands, 19 have the right sign, and their median error is 60%. 2 more measured bands couldn't be matched with a calculated one. 1 hadn't finished, and couldn't turn the verdict. That missed our marks, which were a median of 2.5%, nine in ten within 6%, four signs in five, and differences to 50%.", "Intensities weren't checked on surfaces. In 21 measured bands of 8 small gases, r²SCAN+rVV10's are a median 18% off, and lie between 0.7 and 1.6 times the measured ones, which are themselves unsure by 10 to 20%.", "On 10 structures, letting one more shell of atoms move moved the bands above 1200 cm⁻¹ by a median of under 0.1% (at most 0.9%), and moved or split the lower ones by a median 0.7% (at most 7.4%). The former's intensities of over 10 km/mol changed by a median of under 1% (at most 87%).", "On 10 structures, a cutoff of 800 eV with finer grids (or on a metal a finer k-mesh and semicore shells) moved the bands above 1200 cm⁻¹ by a median 0.4% (at most 0.9%), and moved or split the lower ones by a median 0.2% (at most 2.1%). The former's intensities of over 10 km/mol changed by a median 3% (at most 25%).", "Wavenumbers are unscaled, and are for this one structure at rest, with its periodic images moving in phase. Overtones, Fermi resonances, line widths, temperature, other conformers and sites, and coupling to groups that are held are all left out."], "after_the_step": {"moving_atoms": "Al₇MoO₃Cl₅", "modes_given": "3 of 48", "bands": [{"assignment": "Mo–O stretch of O on two Al and Mo", "at": "O125", "share_percent": 55, "mixed_with": "Al–O stretch of O on two Al and Mo (19%)", "modes": 1, "harmonic_per_cm": {"r²SCAN+rVV10": 770, "rev-vdW-DF2": 746, "PBEsol": 752}, "normal_intensity_km_per_mol": {"r²SCAN+rVV10": 100, "rev-vdW-DF2": 83, "PBEsol": 93}, "bond_Å": {"r²SCAN+rVV10": 1.874, "rev-vdW-DF2": 1.885, "PBEsol": 1.88}, "force_constant_eV_per_Å2": 18.1}, {"assignment": "antisymmetric Al–O stretch of O on three Al and Mo", "at": "O118 O132", "coupling_percent": 5, "modes": 2, "harmonic_per_cm": {"r²SCAN+rVV10": 715, "rev-vdW-DF2": 698, "PBEsol": 703}, "range_per_cm": [707, 740], "normal_intensity_km_per_mol": {"r²SCAN+rVV10": 38, "rev-vdW-DF2": 43, "PBEsol": 40}, "bond_Å": {"r²SCAN+rVV10": 1.839, "rev-vdW-DF2": 1.847, "PBEsol": 1.841}, "force_constant_eV_per_Å2": 8.6}], "strongest_left_out_for_their_coupling": ["Al–O stretch of O on three Al and Mo", "symmetric Al–O stretch of O on two Al and Mo", "Al–Cl stretch of Cl on Al", "symmetric Mo–Cl stretch of Cl on Mo", "skeletal bend at Al on Cl and three O", "Al–O stretch of O on two Al and Mo"], "agreement": "rev-vdW-DF2's wavenumbers lie a mean 2.7% below r²SCAN+rVV10's, and it agrees on the order of 1 of 1 pair of bands 20 to 200 cm⁻¹ apart. PBEsol's wavenumbers lie a mean 2.0% below r²SCAN+rVV10's, and it agrees on the order of 1 of 1 pair of bands 20 to 200 cm⁻¹ apart.", "positions_Å": "Al104 10.78 2.08 9.97; Al106 12.51 -0.02 10.53; Al107 11.68 4.67 10.47; Al111 8.10 1.55 10.51; O118 10.54 3.50 11.42; O125 9.73 1.21 11.37; O132 12.14 1.59 11.44; Al134 13.51 2.67 11.91; Al138 10.12 -1.83 12.28; Al139 8.95 4.20 11.87; Mo141 10.64 1.87 12.87; Cl142 8.89 0.85 14.01; Cl143 10.03 -2.52 14.28; Cl144 9.50 3.85 14.00; Cl145 11.82 0.25 14.02; Cl146 12.68 3.17 13.91"}, "notes": ["The runs after the step had spin. They started from the moments of our DFT code's search for the lowest electronic state, and r²SCAN+rVV10's held the total moment at 1 μB. No other state was tried in VASP.", "No bands were calculated before the step, where the reacting site has only bare atoms.", "Each run's warm-up is at the atoms' fixed density, where VASP warns that the stress and forces aren't correct. Those forces aren't used."], "run_times": ["r²SCAN+rVV10 relaxation in VASP, after a rough warm-up in PBEsol (146 atoms): 2,818 s on 32 vCPUs (AMD EPYC).", "r²SCAN+rVV10 force constants and dipole derivatives by finite differences in VASP, after a rough warm-up in PBEsol, 4 runs (146 atoms): 8,046 to 12,035 s each on 32 vCPUs (AMD EPYC, Intel Xeon).", "rev-vdW-DF2 relaxation in VASP, after a rough warm-up in PBEsol (146 atoms): 2,007 s on 32 vCPUs (AMD EPYC).", "rev-vdW-DF2 force constants and dipole derivatives by finite differences in VASP, after a rough warm-up in PBEsol, 2 runs (146 atoms): 8,992 to 11,562 s each on 32 vCPUs (AMD EPYC).", "PBEsol relaxation in VASP, after a rough warm-up in PBEsol (146 atoms): 2,233 s on 16 vCPUs (Intel Xeon).", "PBEsol force constants and dipole derivatives by finite differences in VASP, after a rough warm-up in PBEsol, 2 runs (146 atoms): 9,724 to 12,193 s each on 16 vCPUs (AMD EPYC)."]}